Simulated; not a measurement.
{"formula": "Cs2WO4", "space_group": "Pnma", "property": "surface energy and band edges", "of": {"face": "(1 0 1)", "termination": "2 O, with Cs at 0.21 Å beneath it as cut"}, "method": {"name": "r²SCAN on a slab, with HSE06 for the band edges that are marked so", "program": "dft", "known_error": "In our tests on ten faces, ionisation energies were on average 0.4 eV off in HSE06 and 0.8 in r²SCAN, and up to 1.1 and 1.7 too low (MgO), and seven faces' affinities 0.3 and 0.4 eV off on average, and up to 0.9 and 1.2; the surface energy is untested."}, "notes": ["The band edges are the crystal's own, and leave out the face's states in the gap.", "The cut breaks 23.1 Cs–O (3.08 to 3.66 Å) bonds per nm², for the two new faces together.", "The slab is bare and stoichiometric. A learned potential (PET-OMat) chose its cut and starting positions, from which r²SCAN relaxed it, with its middle held. A reconstruction may have been missed.", "The values leave out spin–orbit coupling.", "The remaining notes are on the crystal's structure and ground state.", "In a wide-gap oxide of Ti, V, Nb, Ta, Mo or W, the gap in r²SCAN is typically 0 to 15% below the measured edge of absorption, by our tests."], "caution": "Some of these results are doubtful; see the notes after them.", "values": {"surface_energy_J_per_m2": 0.21, "ionisation_energy_eV": 6.24, "electron_affinity_eV": 0.71, "ionisation_energy_hse06_eV": 6.99, "electron_affinity_hse06_eV": 0.59, "gap_at_face_eV": 4.69, "filled_surface_states_above_valence_top_eV": 0.54, "empty_surface_states_below_conduction_bottom_eV": 0.3, "tensile_surface_stress_averaged_over_directions_N_per_m": 0.0, "outer_atoms_move_out_from_slab_middle_A": {"O": -0.18}}, "structure": {"cell": {"a": 8.555, "b": 6.575, "c": 11.686}, "sites": [["Cs", "4c", 0.0084, 0.25, 0.208], ["Cs", "4c", 0.3298, 0.25, 0.9163], ["W", "4c", 0.2767, 0.25, 0.5784], ["O", "4c", 0.2056, 0.25, 0.4348], ["O", "4c", 0.4845, 0.25, 0.5792], ["O", "8d", 0.2056, 0.0281, 0.6489]], "relaxed_in": "r²SCAN", "starting_structure": "a calculated one from the Materials Project", "slab": {"atoms": 84, "thickness_A": 20.7, "surface_cell": {"a": 6.57, "b": 14.48, "gamma": 90.0}}}, "ground_state": {"method": "r²SCAN", "program": "dft", "energy_above_hull_meV_per_atom": 0, "magnetic_order": "none"}, "notes_on_the_results": {"notes": ["The lowest of the face's empty states lies only 1.01 eV under the vacuum level, and so may reach well outside the face.", "Another cut of this face gives 0.3 J/m²."]}, "run_times": {"this_property": ["The learned potential PET-OMat, first guess at the structure, which DFT may not use (28 atoms): 9 s on 4 vCPUs (Intel Xeon).", "The learned potential PET-OMat, screening and relaxations of candidate slabs, 4 runs (at most 128 atoms): from 92 s (1 face) to 13 min (13 faces) on 16 vCPUs, summing to 23 min.", "r²SCAN relaxation in a fixed cell, 10 runs (6 k-points, cell with vacuum): from 18 s (28 atoms, 4 steps) to 91 s (84 atoms, 9 steps) on 16 vCPUs, summing to 7.2 min.", "r²SCAN single point, 8 runs: from 22 s (28 atoms, 4 k-points, cell with vacuum) to 79 s (28 atoms, 12 k-points, cell with vacuum) on 4 vCPUs, summing to 5.4 min.", "r²SCAN single point, 10 runs (cell with vacuum): from 13 s (28 atoms, 12 k-points) to 76 s (84 atoms, 8 k-points) on 16 vCPUs (AMD EPYC), summing to 6.0 min.", "r²SCAN single point with band energies, 5 runs (cell with vacuum): from 43 s (56 atoms, 12 k-points, bands at 16 k-points) to 2.1 min (84 atoms, 8 k-points, bands at 14 k-points) on 16 vCPUs (AMD EPYC), summing to 7.7 min.", "r²SCAN single point with band energies, 2 runs (28 atoms, bands at 1 k-point): 16 s (12 k-points) and 20 s (18 k-points) on 4 vCPUs (AMD EPYC).", "HSE06 single point with band energies (28 atoms, 12 k-points, bands at 4 k-points): 23 s on 32 vCPUs (AMD EPYC).", "HSE06 single point, 5 runs (cell with vacuum): from 26 s (28 atoms, 4 k-points) to 97 s (56 atoms, 4 k-points) on 16 vCPUs (AMD EPYC), summing to 4.3 min.", "Together these used 13 vCPU-hours.", "These runs were for 5 cuts of its faces together."]}}